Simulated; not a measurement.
{"formula": "La2TiO5", "space_group": "Pnma", "property": "electric field gradients and quadrupole couplings", "method": {"name": "r²SCAN", "program": "dft", "known_error": "In our tests on 74 crystals, 83 quadrupole couplings of various elements lay typically 10% from the measured ones, and within 25% four times in five, though small ones can be far off."}, "notes": ["The gradients are for atoms at rest. Vzz is the tensor's principal value of largest size. A coupling is the size of eQVzz/h, for the isotope's tabulated quadrupole moment Q (Stone, IAEA, INDC(NDS)-0833, 2021). A site's number counts its element's sites in the structure's order.", "The remaining notes are on the crystal's structure and ground state.", "In a wide-gap oxide of Ti, V, Nb, Ta, Mo or W, the gap in r²SCAN is typically 0 to 15% below the measured edge of absorption, by our tests."], "caution": "Some of these results are doubtful; see the notes after them.", "structure": {"cell": {"a": 11.037, "b": 3.929, "c": 11.432}, "sites": [["La", "4c", 0.096, 0.25, 0.2157], ["La", "4c", 0.1364, 0.25, 0.5607], ["Ti", "4c", 0.1934, 0.25, 0.8722], ["O", "4c", 0.0384, 0.25, 0.83], ["O", "4c", 0.2264, 0.25, 0.0337], ["O", "4c", 0.2618, 0.25, 0.3758], ["O", "4c", 0.281, 0.25, 0.7298], ["O", "4c", 0.4915, 0.25, 0.102]], "relaxed_in": "r²SCAN", "starting_structure": "a measured one from the Crystallography Open Database"}, "values": {"sites": {"La1": {"Vzz_1e21_V_per_m2": 14.0, "asymmetry": 0.22, "Vzz_axis": "towards a neighbouring O", "isotope": "139La", "quadrupole_coupling_size_MHz": 69.7, "highest_NQR_line_MHz": 14.9}, "La2": {"Vzz_1e21_V_per_m2": 13.0, "asymmetry": 0.02, "Vzz_axis": "at 60° to its shortest bond (to O)", "isotope": "139La", "quadrupole_coupling_size_MHz": 64.9, "highest_NQR_line_MHz": 13.9}, "Ti": {"Vzz_1e21_V_per_m2": -5.62, "asymmetry": 0.18, "isotope": "49Ti", "quadrupole_coupling_size_MHz": 33.6, "highest_NQR_line_MHz": 7.17}, "O1": {"Vzz_1e21_V_per_m2": 0.78, "asymmetry": 0.32, "isotope": "17O", "quadrupole_coupling_size_MHz": 0.48, "highest_NQR_line_MHz": 0.141}, "O2": {"Vzz_1e21_V_per_m2": -1.81, "asymmetry": 0.87, "isotope": "17O", "quadrupole_coupling_size_MHz": 1.12, "highest_NQR_line_MHz": 0.303}, "O3": {"Vzz_1e21_V_per_m2": -3.73, "asymmetry": 0.79, "isotope": "17O", "quadrupole_coupling_size_MHz": 2.31, "highest_NQR_line_MHz": 0.632}, "O4": {"Vzz_1e21_V_per_m2": -2.14, "asymmetry": 0.95, "isotope": "17O", "quadrupole_coupling_size_MHz": 1.33, "highest_NQR_line_MHz": 0.354}, "O5": {"Vzz_1e21_V_per_m2": 0.9, "asymmetry": 0.5, "isotope": "17O", "quadrupole_coupling_size_MHz": 0.556, "highest_NQR_line_MHz": 0.16}}}, "ground_state": {"method": "r²SCAN", "program": "dft", "energy_above_hull_meV_per_atom": 0, "magnetic_order": "none"}, "notes_on_the_results": {"notes": ["Where the asymmetry is near 1, Vzz's sign and axis say little."]}, "run_times": {"this_property": ["r²SCAN single point with electric field gradients (32 atoms, 90 k-points): 22 s on 16 vCPUs (AMD EPYC)."]}}